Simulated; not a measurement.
{"formula": "CaS", "space_group": "Fm-3m", "property": "the electronic and static permittivities, Born charges and optical vibrations at Γ", "method": {"name": "the dielectric response, starting from the crystal as relaxed in revPBE+D3", "program": "our DFT code", "run_in": "revPBE+D3", "as_run": ["Our DFT code calculated the response to a field and the vibrations at Γ by perturbation theory in revPBE+D3, for the relaxed crystal. The k-mesh may be coarse for the vibrations. It wasn't refined further, since a small error in their forces would change the static permittivity by under 4%."], "by_quantity": ["birefringence: revPBE+D3, of the electrons alone, at long wavelengths; in size", "refractive index: revPBE+D3, of the electrons alone, at long wavelengths"], "in_general": "Perturbation theory gives the electronic permittivity and, except in most magnets, the Born charges. Where it can't take the ground state's functional, another stands in. Harmonic vibrations give the ions' part. Against measurements, r²SCAN's electronic permittivity was typically 5% off (HSE06's 2%), at worst 31% high or 66% low, and the top frequency 3%. Across 120 crystals, r²SCAN's static permittivity was typically 4% off below 20, and 21% above. Our DFT code gives the electrons' response and force constants. A repeat uses VASP. Our own scripts take slopes where runs give only forces or Berry phases, impose symmetry and sum rules, find the modes, and apply Gonze and Lee's formulas."}, "notes": ["Our DFT code calculated the response to a field and the vibrations at Γ by perturbation theory in revPBE+D3, for the relaxed crystal. The k-mesh may be coarse for the vibrations. It wasn't refined further, since a small error in their forces would change the static permittivity by under 4%."], "structure": {"cell": {"a": 5.616}, "sites": [["Ca", "4a", 0, 0, 0], ["S", "4b", 0.5, 0.5, 0.5]], "relaxed_in": "revPBE+D3", "starting_structure": "a measured one from the Crystallography Open Database"}, "values": {"electronic_permittivity": 5.03, "static_permittivity": 11.0, "refractive_index": 2.242, "birefringence": 0, "lowest_optical_vibration_at_Γ_in_cm⁻¹": 241, "highest_vibration_at_Γ_without_the_longitudinal_shift_in_cm⁻¹": 241, "highest_vibration_at_Γ_with_the_longitudinal_shift_in_cm⁻¹": 357}, "notes_on_the_results": {"notes": ["Electronic permittivity ε∞, with the ions held: 5.03. Well below the gap and above the vibrations, the mean gives a refractive index of 2.242.", "Born charges in e, as means over directions: Ca +2.36, S −2.36.", "Static permittivity, with the ions free and the cell held: 11.0. The ions' part comes from the vibration at 241 cm⁻¹, whose kinetic energy is 56% S and 44% Ca.", "Optical vibrations at Γ, without the longitudinal shift, in cm⁻¹: 241* (×3). Those marked * are infrared-active. With the field that a long polar wave brings, the highest frequency in any direction is 357 cm⁻¹."]}, "run_times": {"this_calculation": ["Our DFT code, revPBE+D3 DFPT Γ-point phonons, permittivity and Born charges with their ground state (2 atoms, 6×6×6 k-mesh, 6×6×6 k-mesh for the field's response in a reduced basis): 13 s on 4 vCPUs (Intel Xeon)."]}}